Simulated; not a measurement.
{"step": "H2O* → OH* + H*", "face": "Mo₃Si(110)", "about": "Part of a network of reactions for the thermal atomic layer deposition of Mo3Si on itself. The slab was cut from the crystal at rev-vdW-DF2's lattice (a = 4.891 Å), and is 6.7 Å thick, with its lowest 44% of atoms held and Si outermost. In rev-vdW-DF2 it had the lowest surface energy of 15 endings of 5 low-index faces that aren't polar, each in its smallest cell, at chemical potentials midway between those of the film's equilibria with its two neighbouring solids. In rev-vdW-DF2's tests of this slab with Cl, CO and an adatom, a finer k-mesh than the energies' moved an energy of adsorption by up to 0.008 eV (0.5%), a wider cell (where the site was the same) by 0.005 eV (0.3%), and more held layers by 0.05 eV (3.1%), where the percentages are of those energies' mean size.", "method": "Plane-wave PAW DFT in our DFT code. rev-vdW-DF2 made the structures and vibrations, from starts that learned potentials proposed, and r²SCAN+rVV10, optB88-vdW and RPBE are single points on those structures. optB88-vdW is close kin to rev-vdW-DF2, so their agreement shows little, and RPBE has no dispersion, so it binds large fragments too weakly. A star marks what is adsorbed. Each fragment is alone in its cell on a clean face, where a film that grows is crowded and rough. Energies are electronic, with no zero-point energy unless they say so. The slab is Mo48Si24, with its lowest 32 atoms held, in a cell of 1.35 nm² by 22.5 Å, with a dipole correction. Its k-mesh is 2×2 shifted for structures and 3×3 shifted for energies, which are extrapolated from a Gaussian smearing of 0.2 eV. Each energy had a search for lower electronic states. rev-vdW-DF2's also tested for a magnet, and the other methods have spin only where it found one. Wavenumbers are with the slab held still, so by the reduced mass the stretch of a bond to one of its atoms is too low, by up to about half where that atom is much the lighter. Reactants and products are each at their lowest found, and apart, from runs that aren't among those timed here. Free molecules and solids were relaxed in rev-vdW-DF2 too, in cells and meshes of their own, and each method has one cutoff for them and the slab. Atoms count as bonded within 1.22 times the sum of their covalent radii plus 0.1 Å, and hollows of different stacking aren't told apart.", "search": "The learned potential PET-MAD began 18 scans and 40 guesses with the bonds half made, and refined the lowest, which it also tried at 24 other places. Another learned potential climbed from 32 copies of the lowest tops. DFT tried 4 of the lowest paths, and a lower one may exist. Moves between sites and conformers are taken to be faster than the step. One calculator jumped between all these structures, which is the likely cause of any warning on its trajectory's energy.", "known_errors": ["Against 15 barriers of small molecules on Ru, Rh, Ir and NiAl, derived from measurements (three are those of functionals that match molecular beams, one of them RPBE), the mean absolute error was 0.41 eV (46% of the mean size) in rev-vdW-DF2, 0.50 (55%) in r²SCAN+rVV10, 0.35 (39%) in optB88-vdW and 0.16 (18%) in RPBE. On average rev-vdW-DF2 put the 7 from the gas 0.56 eV (77%) too low, the 5 splittings on the surface 0.29 eV (31%) too low and the 3 recombinations 0.28 eV (22%) too high. In rev-vdW-DF2, 29 differences between them of over 0.2 eV (0.87 on average) were 58% off, and 86% had the right sign. So rev-vdW-DF2 missed our pass mark (0.2 eV and 25%, with differences under 50% off and 85% right in sign). RPBE met it. Trends between faces are barely tested. No measured case had a halogen, a precursor or a large ligand, or was on Mo or a silicide.", "A random 162 steps were searched again on PET-MAD alone, about three times as hard and from another seed. In rev-vdW-DF2 its top was over 0.1 eV lower (about 14% of a typical barrier) in 24, and that much higher in 11. Only 10 of the lower ones were converged saddles that lead to the products, and those were at most 0.5 eV lower.", "As a test of the program alone, VASP made r²SCAN+rVV10 single points on the same structures for 1099 steps of smaller fragments without spin. Its barriers differed from our DFT code's by a mean 0.004 eV (0.6% of their mean size), and by at most 0.03."], "outcome": "The top is a saddle that was converged on DFT's forces, with a negative curvature along its mode. DFT relaxations from its two sides gave the structures before and after it. Those could stop at 0.05 eV/Å, so either may be a shelf and no true minimum.", "top_above_the_reactants_eV": {"rev-vdW-DF2": 0.91, "r²SCAN+rVV10": 1.02, "optB88-vdW": 0.97, "RPBE": 0.97, "range": "0.11 eV, 11% of their mean size (0.11 eV without RPBE)"}, "top_above_the_free_molecule_eV": {"rev-vdW-DF2": 0.31, "r²SCAN+rVV10": 0.32, "optB88-vdW": 0.36, "RPBE": 0.77, "range": "0.46 eV, 105% of their mean size (0.05 eV without RPBE)", "signs": "agree"}, "reaction_energy_eV": {"rev-vdW-DF2": -0.28, "r²SCAN+rVV10": -0.27, "optB88-vdW": -0.28, "RPBE": -0.26, "range": "0.02 eV, 7% of their mean size (0.01 eV without RPBE)", "signs": "agree"}, "rates": {"about": "By transition-state theory, at kT/h over the highest in free energy of the top and the two sides, with no tunnelling, diffusion or count of equivalent paths. Where two fragments meet, a constant is per site, and is to be multiplied by both coverages. The adsorbate's atoms vibrate harmonically on a rigid slab, with imaginary modes and those under 50 cm⁻¹ raised to that, which understates the entropy of what is loosely bound.", "°C": [200, 300, 400], "forward": {"rev-vdW-DF2_zero_point_change_to_the_top_eV": -0.2, "rev-vdW-DF2_prefactor_over_the_top_at_300_°C_per_s": "2.9e+12", "log10_rate_constant_per_s": {"rev-vdW-DF2": [4.9, 6.2, 7.2], "r²SCAN+rVV10": [3.8, 5.3, 6.4], "optB88-vdW": [4.3, 5.7, 6.8], "RPBE": [4.3, 5.7, 6.7], "range": [1.1, 0.9, 0.8], "range_without_RPBE": [1.1, 0.9, 0.8]}}, "backward": {"rev-vdW-DF2_zero_point_change_to_the_top_eV": -0.08, "rev-vdW-DF2_prefactor_over_the_top_at_300_°C_per_s": "4.8e+12", "log10_rate_constant_per_s": {"rev-vdW-DF2": [0.8, 3.0, 4.5], "r²SCAN+rVV10": [-0.2, 2.1, 3.7], "optB88-vdW": [0.3, 2.5, 4.1], "RPBE": [0.5, 2.6, 4.2], "range": [1.0, 0.9, 0.8], "range_without_RPBE": [1.0, 0.9, 0.8]}}, "from_the_gas": {"about": "Of an ideal gas that is trapped at every collision, and then either leaves or takes this step, on 15 sites a nm².", "collisions_per_site_and_s_at_10_Pa": [19000.0, 17000.0, 16000.0], "log10_chance_per_collision": {"rev-vdW-DF2": [-5.0, -4.6, -4.2], "r²SCAN+rVV10": [-5.1, -4.7, -4.3], "optB88-vdW": [-5.6, -5.0, -4.6], "RPBE": [-9.9, -8.6, -7.6], "range": [4.9, 4.0, 3.4], "range_without_RPBE": [0.6, 0.4, 0.4]}}}, "in_rev-vdW-DF2": {"apart": {"H2O*": "O to 1 Mo", "H*": "H to 3 Mo", "OH*": "O to 1 Si"}, "along_the_path": {"before": {"eV_against_the_top_on_the_structures_mesh": -0.62, "parting_O1–H3_Å": 0.98, "bonded": "O to 1 Si"}, "top": {"eV_against_the_top_on_the_structures_mesh": 0.0, "parting_O1–H3_Å": 1.34, "bonded": "O to 1 Si"}, "after": {"eV_against_the_top_on_the_structures_mesh": -1.21, "parting_O1–H3_Å": 2.69, "bonded": "O to 1 Si; H to 3 Mo"}}, "at_the_top": {"bonds_to_the_slab_Å": {"O1–Si(s)": [1.84]}, "own_bonds_Å": {"O1–H2": 0.98}, "bader_charge_e": -0.54, "bader_charges_e": {"O1": -1.25, "H2": 0.56, "H3": 0.15}, "work_function_eV": {"clean": 4.7, "with_it": 4.54}, "largest_move_of_a_slab_atom_Å": 0.09, "wavenumbers_cm-1": "1341i 123 193 354 443 730 805 987 3564", "structure_Å": "O1 0.00 0.00 1.47; H2 0.66 -0.57 1.92; H3 -0.48 -0.70 0.42; Si(s) 0.73 0.98 0.09"}}, "notes": ["No barrier was sought between the gas and its adsorbed state."], "run_times": ["a search for a fragment's poses with the learned potential PET-MAD (75 atoms): 124 s on 16 vCPUs (AMD EPYC).", "a search for a step's saddles with the learned potential PET-MAD (75 atoms): 898 s on 16 vCPUs (AMD EPYC).", "rev-vdW-DF2 search for a saddle and its ends in our DFT code, with the learned potential PET-MAD choosing the steps, 2 runs (75 atoms): 342 to 664 s each on 16 vCPUs (AMD EPYC).", "rev-vdW-DF2 relaxation of a slab in our DFT code (72 atoms): 31 s on 16 vCPUs (AMD EPYC).", "rev-vdW-DF2 single point on a slab in our DFT code, with a search for lower electronic states, 3 runs (72 to 75 atoms): 19 to 262 s each on 16 vCPUs (AMD EPYC).", "r²SCAN+rVV10 single point on a slab in our DFT code, with a search for lower electronic states, 2 runs (72 to 75 atoms): 95 to 164 s each on 16 vCPUs (AMD EPYC).", "optB88-vdW single point on a slab in our DFT code, with a search for lower electronic states, 2 runs (72 to 75 atoms): 30 to 58 s each on 16 vCPUs (AMD EPYC).", "RPBE single point on a slab in our DFT code, with a search for lower electronic states, 2 runs (72 to 75 atoms): 39 to 53 s each on 16 vCPUs (AMD EPYC).", "searches for saddles and their ends with a learned potential, and not DFT (75 atoms): 19 s on one shared H100.", "rev-vdW-DF2 force constants of an adsorbate by finite differences in our DFT code (75 atoms): 292 s on 16 vCPUs (AMD EPYC)."]}